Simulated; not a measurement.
{"series": "elimination from an adsorbed fragment, as the site's atoms change (reaction: SiH₃* + H* → SiH₂* + H₂(g); crystal: Si; face: (001)-2×1; cover of the other sites: H; site: neighbouring atoms of two dimers in one row)", "what_changes": "the site's atoms", "about": "These values are gathered from the members' own records, and the series may have further members that aren't given here. A pair of members is compared in the methods that have both. The methods disagree on it if two put it in opposite orders, each by more than any stated margin, and it's otherwise too close to tell if one is within that margin. Signs are counted likewise. A percentage is null where the mean size is within the margin. Agreement between methods doesn't show that they're right.", "quantities": [{"quantity": "the barrier from the lowest earlier minimum on the surface to the saddle, in eV", "methods_and_checks": ["Plane-wave PAW DFT on slabs in the DFT code, with no zero-point terms. A learned potential proposed the structures, r²SCAN+rVV10 converged them, and any other method is a single point on those. This sort of step hasn't been checked against measurements. Where 17 of our saddles' energies from the gas were set against experiments, mostly for small molecules on silicon and metals, r²SCAN+rVV10 was off by 0.38 eV on average (70% of their mean size), and too low in 16. On the same structures the error was 0.30 eV (55%) in rev-vdW-DF2, 0.28 eV (51%) in RPBE. RPBE has no dispersion term, so can put a state that dispersion binds, as it does a large adsorbed molecule, far too high. The methods' agreement is therefore also counted without it. A value “on a cluster” is a hybrid's on the slab, corrected to the named method on a cluster that is cut from it, and so isn't independent of that hybrid's."], "members": [{"member": "at neighbouring atoms of two dimers in one row (Ge–SiH₃ and Ge–H)", "r²SCAN+rVV10": 2.45, "HSE06-D3(BJ)": 2.48, "rev-vdW-DF2": 2.34, "RPBE": 2.31}, {"member": "at neighbouring atoms of two dimers in one row (Si–SiH₃ and Si–H)", "r²SCAN+rVV10": 3.13, "CCSD(T) on a cluster": 3.55, "HSE06-D3(BJ)": 3.14, "rev-vdW-DF2": 2.97, "RPBE": 3.03, "ωB97M-V": 3.51}], "agreement": {"margin": 0.03, "all methods but RPBE and CCSD(T) on a cluster": {"on_each_member's_sign": {"agree": 2, "disagree": 0}, "on_each_pair's_order": {"agree": 1, "disagree": 0}}, "all methods": {"on_each_member's_sign": {"agree": 2, "disagree": 0}, "on_each_pair's_order": {"agree": 1, "disagree": 0}}, "HSE06-D3(BJ) against r²SCAN+rVV10": {"on_each_member's_sign": {"agree": 2, "disagree": 0}, "on_each_pair's_order": {"agree": 1, "disagree": 0}, "mean_difference": 0.02, "mean_absolute_difference_as_percent_of_the_mean_size": 0.7, "mean_absolute_difference_in_changes_between_members_as_percent_of_their_mean_size": 2.9}, "rev-vdW-DF2 against r²SCAN+rVV10": {"on_each_member's_sign": {"agree": 2, "disagree": 0}, "on_each_pair's_order": {"agree": 1, "disagree": 0}, "mean_difference": -0.135, "mean_absolute_difference_as_percent_of_the_mean_size": 4.8, "mean_absolute_difference_in_changes_between_members_as_percent_of_their_mean_size": 7.4}, "RPBE against r²SCAN+rVV10": {"on_each_member's_sign": {"agree": 2, "disagree": 0}, "on_each_pair's_order": {"agree": 1, "disagree": 0}, "mean_difference": -0.12, "mean_absolute_difference_as_percent_of_the_mean_size": 4.3, "mean_absolute_difference_in_changes_between_members_as_percent_of_their_mean_size": 5.9}}}, {"quantity": "the largest rise on the whole way from the reactants to the products, any desorption included, in eV", "methods_and_checks": ["Plane-wave PAW DFT on slabs in the DFT code, with no zero-point terms. A learned potential proposed the structures, r²SCAN+rVV10 converged them, and any other method is a single point on those. This sort of step hasn't been checked against measurements. Where 17 of our saddles' energies from the gas were set against experiments, mostly for small molecules on silicon and metals, r²SCAN+rVV10 was off by 0.38 eV on average (70% of their mean size), and too low in 16. On the same structures the error was 0.30 eV (55%) in rev-vdW-DF2, 0.28 eV (51%) in RPBE. RPBE has no dispersion term, so can put a state that dispersion binds, as it does a large adsorbed molecule, far too high. The methods' agreement is therefore also counted without it. A value “on a cluster” is a hybrid's on the slab, corrected to the named method on a cluster that is cut from it, and so isn't independent of that hybrid's."], "members": [{"member": "at neighbouring atoms of two dimers in one row (Ge–SiH₃ and Ge–H)", "r²SCAN+rVV10": 2.45, "HSE06-D3(BJ)": 2.48, "rev-vdW-DF2": 2.34, "RPBE": 2.31}, {"member": "at neighbouring atoms of two dimers in one row (Si–SiH₃ and Si–H)", "r²SCAN+rVV10": 3.13, "CCSD(T) on a cluster": 3.55, "HSE06-D3(BJ)": 3.14, "rev-vdW-DF2": 2.97, "RPBE": 3.03, "ωB97M-V": 3.51}], "agreement": {"margin": 0.03, "all methods but RPBE and CCSD(T) on a cluster": {"on_each_member's_sign": {"agree": 2, "disagree": 0}, "on_each_pair's_order": {"agree": 1, "disagree": 0}}, "all methods": {"on_each_member's_sign": {"agree": 2, "disagree": 0}, "on_each_pair's_order": {"agree": 1, "disagree": 0}}, "HSE06-D3(BJ) against r²SCAN+rVV10": {"on_each_member's_sign": {"agree": 2, "disagree": 0}, "on_each_pair's_order": {"agree": 1, "disagree": 0}, "mean_difference": 0.02, "mean_absolute_difference_as_percent_of_the_mean_size": 0.7, "mean_absolute_difference_in_changes_between_members_as_percent_of_their_mean_size": 2.9}, "rev-vdW-DF2 against r²SCAN+rVV10": {"on_each_member's_sign": {"agree": 2, "disagree": 0}, "on_each_pair's_order": {"agree": 1, "disagree": 0}, "mean_difference": -0.135, "mean_absolute_difference_as_percent_of_the_mean_size": 4.8, "mean_absolute_difference_in_changes_between_members_as_percent_of_their_mean_size": 7.4}, "RPBE against r²SCAN+rVV10": {"on_each_member's_sign": {"agree": 2, "disagree": 0}, "on_each_pair's_order": {"agree": 1, "disagree": 0}, "mean_difference": -0.12, "mean_absolute_difference_as_percent_of_the_mean_size": 4.3, "mean_absolute_difference_in_changes_between_members_as_percent_of_their_mean_size": 5.9}}}, {"quantity": "the reaction energy, in eV", "methods_and_checks": ["Plane-wave PAW DFT on slabs in the DFT code, with no zero-point terms. A learned potential proposed the structures, r²SCAN+rVV10 converged them, and any other method is a single point on those. This sort of step hasn't been checked against measurements. Where 17 of our saddles' energies from the gas were set against experiments, mostly for small molecules on silicon and metals, r²SCAN+rVV10 was off by 0.38 eV on average (70% of their mean size), and too low in 16. On the same structures the error was 0.30 eV (55%) in rev-vdW-DF2, 0.28 eV (51%) in RPBE. RPBE has no dispersion term, so can put a state that dispersion binds, as it does a large adsorbed molecule, far too high. The methods' agreement is therefore also counted without it. A value “on a cluster” is a hybrid's on the slab, corrected to the named method on a cluster that is cut from it, and so isn't independent of that hybrid's."], "members": [{"member": "at neighbouring atoms of two dimers in one row (Ge–SiH₃ and Ge–H)", "r²SCAN+rVV10": 1.06, "CCSD(T) on a cluster": 1.14, "HSE06-D3(BJ)": 1.1, "rev-vdW-DF2": 0.9, "RPBE": 0.85, "ωB97M-V on a cluster": 1.19}, {"member": "at neighbouring atoms of two dimers in one row (Si–SiH₃ and Si–H)", "r²SCAN+rVV10": 1.25, "CCSD(T) on a cluster": 1.38, "HSE06-D3(BJ)": 1.3, "rev-vdW-DF2": 1.13, "RPBE": 1.06, "ωB97M-V": 1.42}], "agreement": {"margin": 0.03, "all methods but CCSD(T) on a cluster and RPBE and ωB97M-V on a cluster": {"on_each_member's_sign": {"agree": 2, "disagree": 0}, "on_each_pair's_order": {"agree": 1, "disagree": 0}}, "all methods": {"on_each_member's_sign": {"agree": 2, "disagree": 0}, "on_each_pair's_order": {"agree": 1, "disagree": 0}}, "HSE06-D3(BJ) against r²SCAN+rVV10": {"on_each_member's_sign": {"agree": 2, "disagree": 0}, "on_each_pair's_order": {"agree": 1, "disagree": 0}, "mean_difference": 0.045, "mean_absolute_difference_as_percent_of_the_mean_size": 3.9, "mean_absolute_difference_in_changes_between_members_as_percent_of_their_mean_size": 5.3}, "rev-vdW-DF2 against r²SCAN+rVV10": {"on_each_member's_sign": {"agree": 2, "disagree": 0}, "on_each_pair's_order": {"agree": 1, "disagree": 0}, "mean_difference": -0.14, "mean_absolute_difference_as_percent_of_the_mean_size": 12.1, "mean_absolute_difference_in_changes_between_members_as_percent_of_their_mean_size": 21.1}, "CCSD(T) on a cluster against r²SCAN+rVV10": {"on_each_member's_sign": {"agree": 2, "disagree": 0}, "on_each_pair's_order": {"agree": 1, "disagree": 0}, "mean_difference": 0.105, "mean_absolute_difference_as_percent_of_the_mean_size": 9.1, "mean_absolute_difference_in_changes_between_members_as_percent_of_their_mean_size": 26.3}, "RPBE against r²SCAN+rVV10": {"on_each_member's_sign": {"agree": 2, "disagree": 0}, "on_each_pair's_order": {"agree": 1, "disagree": 0}, "mean_difference": -0.2, "mean_absolute_difference_as_percent_of_the_mean_size": 17.3, "mean_absolute_difference_in_changes_between_members_as_percent_of_their_mean_size": 10.5}}}]}